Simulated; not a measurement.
{"fragment": "TaBr3", "formula": "TaBr3", "face": "TaSi₂(10-12)", "about": "Part of a network of reactions for the thermal atomic layer deposition of TaSi2 on itself. The slab was cut from the crystal at rev-vdW-DF2's lattice (a = 4.800, c = 6.586 Å), and is 7.6 Å thick, with its lowest 52% of atoms held and Si outermost. In rev-vdW-DF2 it had the lowest surface energy of 24 endings of 6 low-index faces that aren't polar, each in its smallest cell, at chemical potentials midway between those of the film's equilibria with its two neighbouring solids. In rev-vdW-DF2's tests of this slab with Cl, CO and an adatom, a finer k-mesh than the energies' moved an energy of adsorption by up to 0.009 eV (0.6%), a wider cell (where the site was the same) by 0.01 eV (0.7%), and more held layers by 0.06 eV (3.8%), where the percentages are of those energies' mean size.", "method": "Plane-wave PAW DFT. rev-vdW-DF2 made the structures and vibrations, from starts that learned potentials proposed, and r²SCAN+rVV10, optB88-vdW and RPBE are single points on those structures. optB88-vdW is close kin to rev-vdW-DF2, so their agreement shows little, and RPBE has no dispersion, so it binds large fragments too weakly. A star marks what is adsorbed. Each fragment is alone in its cell on a clean face, where a film that grows is crowded and rough. Energies are electronic, with no zero-point energy unless they say so. The slab is Ta27Si60, with its lowest 45 atoms held, in a cell of 1.53 nm² by 25 Å, with a dipole correction. Its k-mesh is 2×2 shifted for structures and 3×3 shifted for energies, which are extrapolated from a Gaussian smearing of 0.2 eV. Each energy had a search for lower electronic states. rev-vdW-DF2's also tested for a magnet, and the other methods have spin only where it found one. Free molecules and solids were relaxed in rev-vdW-DF2 too, in cells and meshes of their own, and each method has one cutoff for them and the slab. Atoms count as bonded within 1.22 times the sum of their covalent radii plus 0.1 Å, and hollows of different stacking aren't told apart. Wavenumbers are with the slab held still, so by the reduced mass the stretch of a bond to one of its atoms is too low, by up to about half where that atom is much the lighter.", "search": "The learned potential PET-MAD relaxed 112 starts, which were made by docking it at random sites. It then tried 64 changes to the lowest. Another learned potential relaxed 144 more starts. DFT relaxed 5 of the proposed structures.", "known_errors": ["Against 9 binding energies of H, O and small molecules on Ru, Rh and Ir, derived from measurements, the mean absolute error was 0.33 eV (29% of the mean size) in rev-vdW-DF2, 0.49 (43%) in r²SCAN+rVV10, 0.33 (29%) in optB88-vdW and 0.29 (25%) in RPBE. In rev-vdW-DF2, all of them were too strong. RPBE's error is mostly that of NH₃ and two alkanes, which it binds too weakly or not at all. In rev-vdW-DF2, 7 differences between them of over 0.2 eV (0.61 on average) were 25% off, and 100% had the right sign. So rev-vdW-DF2 missed our pass mark (0.2 eV and 25%, with differences under 50% off and 85% right in sign). Trends between faces are barely tested. No measured case had a halogen, a precursor or a large ligand, or was on Mo or a compound.", "In all 26 whole reactions that were checked against tabulated enthalpies (of metal halides, carbonyls and RuO₄), all four methods put the way from the gaseous precursor to the film too far uphill, by a mean 1.6 to 1.9 eV a molecule (47% to 57% of the mean size). Their spread doesn't show this error, and how it's shared among the steps is unknown.", "A random 75 early fragments were searched again, about three times as hard and from another seed. In rev-vdW-DF2 that found a state over 0.1 eV lower (3% of a mean formation energy) in 6 of them, by at most 0.8 eV. The larger ones among them had had about 50 to 65 starts on PET-MAD, where later ones have 112."], "first_starts_that_became_something_else_on_PET-MAD": {"TaBr2* + Br*": 9}, "adsorption_energy_eV": {"reaction": "TaBr3(g) → TaBr3*", "unpaired_electrons_in_the_gas": 2, "rev-vdW-DF2": -4.66, "r²SCAN+rVV10": -4.74, "optB88-vdW": -4.52, "RPBE": -3.17, "range": "1.57 eV, 37% of their mean size (0.22 eV without RPBE)", "signs": "agree"}, "formation_energy_eV": {"reaction": "Ta(solid) + 3 HBr(g) → TaBr3* + 1.5 H2(g)", "rev-vdW-DF2": -4.51, "r²SCAN+rVV10": -4.93, "optB88-vdW": -4.66, "RPBE": -3.42, "range": "1.51 eV, 34% of their mean size (0.42 eV without RPBE)", "signs": "agree"}, "desorption": {"about": "Whole, by detailed balance with an ideal gas, assuming that every collision sticks with no barrier, on 15 sites a nm². It may react sooner. The adsorbate's atoms vibrate harmonically on a rigid slab, with imaginary modes and those under 50 cm⁻¹ raised to that, which understates the entropy of what is loosely bound.", "°C": [200, 300, 400], "rev-vdW-DF2_zero_point_change_on_adsorbing_eV": 0.03, "free_energy_of_adsorption_at_10_Pa_eV": {"rev-vdW-DF2": [-3.12, -2.82, -2.52], "r²SCAN+rVV10": [-3.21, -2.9, -2.6], "optB88-vdW": [-2.99, -2.68, -2.38], "RPBE": [-1.63, -1.33, -1.03]}, "log10_rate_constant_per_s": {"rev-vdW-DF2": [-29.7, -21.2, -15.3], "r²SCAN+rVV10": [-30.5, -21.9, -15.9], "optB88-vdW": [-28.2, -20.0, -14.3], "RPBE": [-13.8, -8.1, -4.2], "range": [16.7, 13.8, 11.7], "range_without_RPBE": [2.3, 1.9, 1.6]}}, "in_rev-vdW-DF2": {"bonded": "Ta to 4 Si and 2 Ta; Br to 1 Ta (×2)", "bonds_to_the_slab_Å": {"Ta1–Si(s)": [2.58, 2.6, 2.64, 2.85], "Ta1–Ta(s)": [2.96, 3.46], "Br2–Ta(s)": [2.76], "Br3–Ta(s)": [2.72]}, "own_bonds_Å": {"Ta1–Br2": 2.65, "Ta1–Br3": 2.63, "Ta1–Br4": 2.53}, "bader_charge_e": -0.22, "bader_charges_e": {"Ta1": 1.31, "Br2": -0.51, "Br3": -0.52, "Br4": -0.51}, "work_function_eV": {"clean": 4.94, "with_it": 5.12}, "d_band_centre_of_the_bonded_atoms_when_clean_eV": 0.62, "largest_move_of_a_slab_atom_Å": 0.9, "wavenumbers_cm-1": "37 43 55 60 88 104 119 128 137 169 186 220", "poses_and_their_eV_above_it_on_the_structures_mesh": [["Ta to 4 Si and 2 Ta; Br to 1 Ta (×2)", 0.0], ["Ta to 5 Si and 2 Ta; Br to 1 Ta (×2)", 0.07], ["Ta to 3 Si and 3 Ta; Br to 1 Ta (×2)", 0.23]], "structure_Å": "Ta1 0.00 0.00 1.03; Br2 0.39 2.42 2.06; Br3 -1.93 -1.57 1.88; Br4 1.32 -0.87 3.01; Si(s) -0.31 -0.22 -1.54; Ta(s) -2.75 -1.22 -0.69; Ta(s) 0.48 2.36 -0.70; Si(s) 1.51 -1.80 -0.58; Si(s) 2.32 0.57 -0.09; Si(s) -2.01 1.25 0.01"}, "doubts": ["Some of these results are doubtful; see the notes after them."], "notes_on_the_results": {"doubts": ["It moves distant atoms of the slab by up to 0.9 Å, so its energy may include a change of the face itself."]}, "run_times": ["a search for a fragment's poses with the learned potential PET-MAD (91 atoms): 744 s on 16 vCPUs (AMD EPYC).", "relaxations with a learned potential, and not DFT (91 atoms): 29 s on one shared H100.", "rev-vdW-DF2 relaxation of a slab, 6 runs (87 to 91 atoms): 36 to 236 s each on 16 vCPUs (AMD EPYC).", "rev-vdW-DF2 single point on a slab, with a search for lower electronic states, 4 runs (87 to 91 atoms): 24 to 550 s each on 16 vCPUs (AMD EPYC).", "r²SCAN+rVV10 single point on a slab, with a search for lower electronic states, 2 runs (87 to 91 atoms): 135 to 199 s each on 16 vCPUs (AMD EPYC).", "optB88-vdW single point on a slab, with a search for lower electronic states, 2 runs (87 to 91 atoms): 43 to 102 s each on 16 vCPUs (AMD EPYC).", "RPBE single point on a slab, with a search for lower electronic states, 2 runs (87 to 91 atoms): 48 to 76 s each on 16 vCPUs (AMD EPYC).", "rev-vdW-DF2 force constants of an adsorbate by finite differences in the DFT code (91 atoms): 648 s on 16 vCPUs (AMD EPYC)."]}